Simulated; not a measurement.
{"material": "amorphous SiO₂/largely crystalline HfO₂ with an oxide layer of 75% Dy and 25% Nb", "family": "dipole layers between amorphous silica and largely crystalline hafnia", "design": {"dopant": "Dy", "codopant": "Nb", "share": 25}, "added_cations_1e14_per_cm2": {"Dy": 5.44, "Nb": 1.81}, "method": "Learned potentials made this structure. NEP89 quenched the two films, and PET-MAD relaxed them, and then, with every mass set to 25 u, melted the middle of the stack at 5000 K, held it at 3200 K for 4.5 ps, cooled it to 1400 K in 9 ps and then to 100 K, and relaxed it. r²SCAN in our DFT code at 500 eV (PAW, Γ point, dipole correction) then relaxed it for up to 12 steps, towards 0.12 eV/Å. Atoms tagged 0 stayed where the potentials put them, and those tagged 2 moved as one body. The undoped stacks' and crystalline oxides' values were calculated beforehand in our DFT code, with the same PAW files. A threshold shift is the vacuum step of a blank, which is the same stack with a layer of HfO₂, less this stack's. The learned potential is poor for open 4f shells, so it melted Y in place of Dy, and only the DFT relaxation tells the two apart. There Dy is trivalent, with its 4f electrons held in the core, so their levels are left out of the gap.", "check_against_measurements": "This method missed its check: for six elements, differences between mean shifts were 0.32 V off, where 0.25 was allowed and predicting no change gives 0.44. That supports a large change's direction, and not its size. The other quantities are unchecked. Measured with Dy alone, in other stacks: about −0.25 V from a 1 nm cap, of which an unknown share reached the interface (Van Elshocht et al., Journal of Vacuum Science and Technology B 27, 209, 2009). No measured shift was compared for Nb.", "limits": "There is no silicon channel, gate metal or fixed charge, and the layer was put at the interface by hand. The potentials have no explicit long-range electrostatics. PET-MAD's energies favour large dipoles more than r²SCAN's do, so it probably exaggerates differences between layers. The slab's free faces can set its gap. The melt's height is fixed by an assumed volume for each oxide, which the added thickness mostly repeats.", "note": "This is one small glass. Its step scatters from glass to glass by 0.6 to 1.2 V, depending on the layer, so only the mean of many is a prediction. A state's shares are as our DFT code divides it among the atoms, and another division would give other shares.", "caution": "Some of these results are doubtful; see the notes after them.", "zero_of_the_shifts": "The blank only adds HfO₂ to HfO₂, which should shift nothing, yet its vacuum step lies 0.26 ± 0.05 V from that of the stack with no layer, for an unknown cause. So the zero of these shifts is unsure by about that much, and those from the blank were mostly more negative than the measured ones.", "threshold_shift_of_all_cells_V": {"mean": -0.32, "standard_error": 0.066, "cells": 128, "mean_from_the_stack_with_no_layer": -0.056}, "r2SCAN": {"vacuum_step_hafnia_less_silica_eV": -1.504, "slab_gap_eV": 3.521, "highest_filled_state_shares": {"O": 0.94, "Si": 0.0, "Hf": 0.04, "Nb": 0.0, "Dy": 0.02}, "lowest_empty_state_shares": {"O": 0.34, "Si": 0.0, "Hf": 0.02, "Nb": 0.61, "Dy": 0.02}, "threshold_shift_V": -0.056, "largest_force_left_eV_per_angstrom": 0.102, "dopants": {"Dy": {"effective_coordination_number": 5.28, "oxygen_bond_angstrom": 2.262, "share_of_its_oxygens_on_Si": 0.34, "share_of_its_oxygens_on_Hf": 0.69}, "Nb": {"effective_coordination_number": 4.77, "oxygen_bond_angstrom": 1.944, "share_of_its_oxygens_on_Si": 0.11, "share_of_its_oxygens_on_Hf": 0.67}}, "Si_O_Si_bridges": 42, "oxygens_on_one_Si": 12, "O_O_bonds": 0}, "structure_from_the_learned_potentials": {"cell_angstrom": [10.5, 10.5, 29.0], "elements": "O O Si O O O O Si Si O O Si O O O Si O O Si Si Si O O Si O O O Si O O Si Si O O O O O Si Si O O O Si Si O O Si O O Si O O O O O O O O O Si O Si Si O O O O Si Si O O Si O Hf O Hf O Hf Hf O O Hf Hf O O O O Hf O O O O O O O Hf O Hf O Hf O Hf O O Hf O O Hf O O O Hf O Hf O O O O O Hf O O O Hf O O O O Hf Hf O Hf Hf Hf O O O Hf O O O O O Hf Nb Dy Dy O O O O O O Nb O Dy O Dy Dy O O O O O O Dy", "tags": "0111010001010011100100100000110011000100101011101110101000011010111101111122111211212222112221121111121221112222222211111211121212211212222112221111111111111111111111", "positions_angstrom": [[2.293, 9.936, 7.04], [7.445, 0.357, 10.223], [5.549, 7.986, 11.69], [3.976, 7.639, 11.666], [10.026, 10.475, 7.245], [1.472, 7.003, 12.138], [7.614, 9.796, 5.936], [3.198, 8.731, 6.446], [0.568, 2.601, 8.513], [2.984, 5.279, 10.752], [9.346, 1.275, 5.148], [3.829, 1.379, 10.843], [1.461, 1.271, 8.521], [9.196, 4.045, 5.28], [6.221, 6.9, 12.831], [7.149, 6.762, 9.322], [9.567, 8.728, 16.573], [6.15, 9.936, 8.092], [1.002, 10.329, 7.94], [8.339, 5.068, 11.726], [3.392, 6.002, 7.322], [3.493, 7.612, 7.599], [8.792, 6.419, 12.592], [0.441, 7.893, 5.646], [5.853, 1.203, 6.13], [0.282, 7.858, 7.287], [1.754, 5.787, 7.388], [6.083, 5.442, 6.588], [9.529, 8.677, 11.313], [4.751, 0.361, 10.038], [0.398, 6.431, 8.098], [9.341, 2.633, 6.069], [7.654, 5.532, 10.325], [3.529, 2.738, 10.011], [2.081, 8.043, 5.374], [0.166, 2.857, 6.971], [4.703, 9.292, 5.964], [2.967, 4.166, 9.554], [6.062, 10.117, 6.476], [10.09, 9.16, 5.064], [3.397, 5.718, 13.365], [6.029, 2.026, 8.591], [2.964, 6.404, 11.95], [9.2, 10.286, 5.84], [0.441, 9.443, 9.257], [1.427, 3.858, 9.1], [1.546, 0.732, 12.561], [9.614, 5.577, 7.502], [0.6, 1.956, 12.015], [4.03, 1.906, 13.712], [9.883, 2.373, 9.653], [6.267, 6.156, 8.03], [6.07, 9.359, 12.257], [4.55, 5.86, 6.121], [2.549, 0.485, 11.305], [10.116, 6.56, 5.134], [7.469, 5.895, 5.814], [5.995, 3.833, 6.591], [8.076, 2.392, 7.049], [6.182, 0.54, 9.288], [9.462, 1.996, 19.375], [9.087, 5.544, 5.925], [9.812, 2.603, 11.268], [3.85, 4.76, 8.292], [0.769, 9.895, 13.075], [6.095, 7.592, 10.221], [8.433, 7.788, 9.059], [9.878, 8.291, 9.765], [6.465, 2.39, 7.073], [9.688, 4.226, 11.447], [0.247, 6.858, 9.633], [7.67, 7.132, 13.611], [6.409, 4.656, 20.353], [6.409, 2.972, 17.501], [4.633, 0.577, 21.926], [8.125, 1.838, 23.505], [6.417, 1.906, 19.345], [0.812, 5.903, 19.634], [3.151, 3.546, 17.964], [6.371, 2.99, 23.934], [9.283, 2.63, 16.527], [8.029, 0.686, 19.859], [9.871, 4.424, 22.403], [4.911, 10.065, 18.328], [4.632, 5.826, 21.921], [9.878, 0.548, 23.879], [1.121, 0.582, 21.922], [4.627, 7.086, 23.502], [2.433, 4.512, 16.416], [3.303, 9.716, 16.261], [9.88, 8.239, 23.932], [8.128, 8.554, 22.119], [4.63, 8.553, 22.114], [6.414, 9.862, 20.305], [9.947, 3.706, 14.296], [4.626, 1.838, 23.505], [0.294, 6.679, 14.635], [10.048, 8.783, 18.644], [8.14, 9.872, 18.308], [4.847, 5.812, 19.73], [4.576, 7.407, 18.491], [1.122, 1.839, 23.504], [7.912, 7.132, 18.058], [1.122, 3.306, 22.113], [1.124, 7.089, 23.499], [2.993, 10.02, 20.238], [6.931, 1.163, 16.795], [4.927, 0.21, 16.297], [6.381, 0.548, 23.877], [4.624, 3.3, 22.11], [2.874, 5.797, 23.864], [9.878, 9.676, 22.406], [8.12, 5.832, 21.922], [2.873, 4.419, 22.4], [8.122, 3.305, 22.115], [1.116, 5.83, 21.919], [2.452, 1.409, 13.746], [0.958, 10.134, 18.273], [6.468, 7.132, 20.105], [6.356, 8.479, 18.602], [9.729, 7.168, 19.986], [2.875, 8.236, 23.93], [3.245, 2.157, 19.6], [4.645, 0.802, 19.872], [9.824, 4.579, 20.233], [6.375, 5.797, 23.878], [6.411, 9.126, 16.321], [6.375, 8.238, 23.936], [0.074, 7.992, 13.058], [6.38, 9.672, 22.408], [8.133, 0.581, 21.924], [8.089, 10.11, 16.151], [8.071, 5.837, 19.733], [6.373, 4.423, 22.405], [7.429, 6.287, 14.954], [9.872, 2.99, 23.932], [2.875, 0.547, 23.873], [8.126, 7.086, 23.506], [2.874, 2.988, 23.93], [10.35, 5.301, 17.801], [9.771, 9.986, 20.308], [1.127, 8.556, 22.108], [9.871, 5.798, 23.874], [2.878, 9.672, 22.405], [9.773, 3.407, 18.072], [5.598, 4.878, 14.055], [2.872, 8.932, 18.163], [8.436, 8.547, 13.865], [7.384, 4.251, 12.813], [7.916, 4.253, 18.224], [8.382, 0.872, 14.495], [4.991, 4.488, 18.135], [8.598, 2.025, 12.223], [8.401, 2.799, 14.258], [5.033, 0.922, 14.469], [1.174, 1.142, 19.753], [2.825, 5.08, 19.773], [7.97, 10.315, 12.187], [1.674, 4.792, 14.531], [4.565, 1.942, 12.173], [4.047, 3.406, 14.293], [4.471, 2.147, 17.149], [1.151, 2.987, 18.355], [6.939, 3.505, 15.362], [1.234, 7.499, 18.505], [9.223, 6.568, 16.284]]}, "structure_after_r2SCAN": {"cell_angstrom": [10.5, 10.5, 29.0], "elements": "O O Si O O O O Si Si O O Si O O O Si O O Si Si Si O O Si O O O Si O O Si Si O O O O O Si Si O O O Si Si O O Si O O Si O O O O O O O O O Si O Si Si O O O O Si Si O O Si O Hf O Hf O Hf Hf O O Hf Hf O O O O Hf O O O O O O O Hf O Hf O Hf O Hf O O Hf O O Hf O O O Hf O Hf O O O O O Hf O O O Hf O O O O Hf Hf O Hf Hf Hf O O O Hf O O O O O Hf Nb Dy Dy O O O O O O Nb O Dy O Dy Dy O O O O O O Dy", "tags": "0111010001010011100100100000110011000100101011101110101000011010111101111122111211212222112221121111121221112222222211111211121212211212222112221111111111111111111111", "positions_angstrom": [[2.293, 9.936, 7.04], [7.548, 0.361, 10.124], [5.562, 8.014, 11.595], [3.998, 7.652, 11.544], [10.026, 10.475, 7.245], [1.538, 7.107, 12.014], [7.614, 9.796, 5.936], [3.198, 8.731, 6.446], [0.568, 2.601, 8.513], [2.964, 5.275, 10.695], [9.346, 1.275, 5.148], [3.87, 1.46, 10.86], [1.461, 1.271, 8.521], [9.196, 4.045, 5.28], [6.197, 6.875, 12.684], [7.186, 6.795, 9.264], [9.492, 8.311, 16.19], [6.15, 9.936, 8.092], [1.002, 10.329, 7.94], [8.346, 5.05, 11.616], [3.392, 6.002, 7.322], [3.493, 7.612, 7.599], [8.796, 6.401, 12.49], [0.441, 7.893, 5.646], [5.853, 1.203, 6.13], [0.282, 7.858, 7.287], [1.754, 5.787, 7.388], [6.083, 5.442, 6.588], [9.564, 8.653, 11.287], [4.868, 0.428, 10.168], [0.398, 6.431, 8.098], [9.341, 2.633, 6.069], [7.7, 5.552, 10.215], [3.522, 2.71, 9.902], [2.081, 8.043, 5.374], [0.166, 2.857, 6.971], [4.703, 9.292, 5.964], [2.954, 4.155, 9.522], [6.062, 10.117, 6.476], [10.09, 9.16, 5.064], [3.428, 5.661, 13.23], [6.029, 2.026, 8.591], [2.995, 6.424, 11.86], [9.2, 10.286, 5.84], [0.473, 9.439, 9.253], [1.404, 3.862, 9.103], [1.53, 0.777, 12.527], [9.614, 5.577, 7.502], [0.596, 1.95, 11.877], [3.928, 1.997, 13.698], [9.834, 2.36, 9.576], [6.267, 6.156, 8.03], [6.106, 9.366, 12.195], [4.55, 5.86, 6.121], [2.645, 0.516, 11.377], [10.116, 6.56, 5.134], [7.469, 5.895, 5.814], [5.995, 3.833, 6.591], [8.076, 2.392, 7.049], [6.227, 0.551, 9.282], [9.318, 1.536, 18.955], [9.087, 5.544, 5.925], [9.79, 2.604, 11.18], [3.85, 4.76, 8.292], [0.778, 9.933, 13.044], [6.145, 7.656, 10.138], [8.466, 7.825, 8.999], [9.9, 8.29, 9.735], [6.465, 2.39, 7.073], [9.71, 4.223, 11.354], [0.251, 6.851, 9.629], [7.625, 7.067, 13.469], [6.287, 4.231, 19.907], [6.232, 2.532, 17.155], [4.504, 0.132, 21.48], [7.996, 1.393, 23.059], [6.274, 1.461, 18.977], [0.708, 5.462, 19.23], [3.01, 3.111, 17.657], [6.242, 2.544, 23.488], [9.22, 2.223, 16.098], [7.88, 0.237, 19.428], [9.742, 3.979, 21.956], [4.767, 9.607, 17.881], [4.503, 5.381, 21.474], [9.749, 0.103, 23.433], [0.993, 0.137, 21.475], [4.498, 6.641, 23.056], [2.2, 4.285, 16.308], [3.226, 9.212, 15.751], [9.752, 7.794, 23.486], [7.999, 8.109, 21.673], [4.501, 8.108, 21.667], [6.274, 9.409, 19.854], [9.84, 3.8, 14.223], [4.497, 1.393, 23.059], [0.419, 6.529, 14.427], [9.918, 8.319, 18.244], [8.016, 9.437, 17.88], [4.73, 5.393, 19.304], [4.472, 6.96, 18.025], [0.994, 1.394, 23.058], [7.884, 6.72, 17.662], [0.993, 2.861, 21.666], [0.995, 6.644, 23.053], [2.859, 9.556, 19.775], [6.808, 0.767, 16.407], [4.825, -0.256, 15.884], [6.253, 0.103, 23.43], [4.496, 2.855, 21.664], [2.745, 5.352, 23.418], [9.749, 9.231, 21.959], [7.992, 5.387, 21.476], [2.744, 3.974, 21.954], [7.993, 2.86, 21.668], [0.988, 5.384, 21.473], [2.305, 1.634, 13.714], [0.843, 9.659, 17.827], [6.357, 6.698, 19.651], [6.251, 8.041, 18.155], [9.64, 6.714, 19.613], [2.746, 7.791, 23.484], [3.07, 1.726, 19.29], [4.48, 0.362, 19.422], [9.707, 4.112, 19.799], [6.247, 5.352, 23.432], [6.313, 8.73, 15.874], [6.246, 7.793, 23.489], [0.152, 7.969, 13.01], [6.252, 9.227, 21.962], [8.004, 0.136, 21.477], [8.023, 9.705, 15.732], [7.965, 5.399, 19.296], [6.245, 3.978, 21.958], [7.38, 6.12, 14.743], [9.744, 2.545, 23.486], [2.746, 0.102, 23.426], [7.998, 6.641, 23.06], [2.745, 2.543, 23.484], [10.196, 4.845, 17.454], [9.653, 9.553, 19.87], [0.998, 8.111, 21.662], [9.743, 5.353, 23.428], [2.749, 9.227, 21.959], [9.654, 2.968, 17.71], [5.614, 4.805, 13.847], [2.744, 8.455, 17.671], [8.363, 8.483, 13.781], [7.338, 4.228, 12.6], [7.794, 3.769, 17.839], [8.362, 0.649, 14.234], [4.845, 4.061, 17.741], [8.607, 2.007, 12.143], [8.432, 2.627, 14.178], [4.83, 0.811, 14.232], [1.032, 0.65, 19.324], [2.713, 4.611, 19.417], [8.046, 10.26, 12.076], [1.739, 4.567, 14.346], [4.445, 2.252, 12.167], [4.022, 3.418, 14.434], [4.299, 1.651, 16.892], [1.011, 2.522, 17.982], [6.876, 3.266, 15.102], [1.11, 7.027, 18.071], [9.277, 6.117, 15.892]]}, "notes_on_the_results": {"known_limit": "Where our DFT code holds a lanthanide's 4f shell in the core, it uses pslibrary's PAW files with an added f projector. That projector was set by agreement with VASP, so a repeat in VASP isn't wholly independent. "}, "run_times": ["melt and quench of 2 cells with the learned potential PET-MAD, 64 runs (166 atoms): 2,020 to 5,031 s each on 4 vCPUs (AMD EPYC, Intel Xeon).", "r²SCAN relaxation in our DFT code, 128 runs (166 atoms): 117 to 952 s each on 16 vCPUs (AMD EPYC, Intel Xeon).", "HSE06 single point in our DFT code, 4 runs (166 atoms): 514 to 1,185 s each on 16 vCPUs (AMD EPYC, Intel Xeon)."]}